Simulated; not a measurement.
{"formula": "Cs6HBr5", "space_group": "C2/m", "property": "electric field gradients and quadrupole couplings", "method": {"name": "r²SCAN+rVV10", "program": "dft", "known_error": "In our tests on 74 crystals, 83 quadrupole couplings of various elements lay typically 10% from the measured ones, and within 25% four times in five, though small ones can be far off."}, "notes": ["The gradients are for atoms at rest. Vzz is the tensor's principal value of largest size. A coupling is the size of eQVzz/h, for the isotope's tabulated quadrupole moment Q (Stone, IAEA, INDC(NDS)-0833, 2021). A site's number counts its element's sites in the structure's order.", "Our tests had no ²H.", "The remaining notes are on the crystal's structure and ground state.", "The gap in r²SCAN+rVV10 is typically 20 to 30% too narrow, by our tests."], "caution": "Some of these results are doubtful; see the notes after them.", "structure": {"cell": {"a": 8.706, "b": 15.068, "c": 8.694, "beta": 109.62}, "sites": [["Cs", "4i", 0.2323, 0, 0.7574], ["Cs", "8j", 0.2357, 0.1572, 0.2377], ["H", "2a", 0, 0, 0], ["Br", "2d", 0, 0.5, 0.5], ["Br", "4g", 0, 0.3353, 0], ["Br", "4h", 0, 0.1743, 0.5]], "relaxed_in": "r²SCAN+rVV10", "starting_structure": "a calculated one from the Alexandria database"}, "values": {"sites": {"Cs1": {"Vzz_1e21_V_per_m2": 2.06, "asymmetry": 0.73, "isotope": "133Cs", "quadrupole_coupling_size_MHz": 0.171, "highest_NQR_line_MHz": 0.034}, "Cs2": {"Vzz_1e21_V_per_m2": 1.78, "asymmetry": 0.52, "isotope": "133Cs", "quadrupole_coupling_size_MHz": 0.147, "highest_NQR_line_MHz": 0.031}, "H": {"Vzz_1e21_V_per_m2": 0.0}, "Br1": {"Vzz_1e21_V_per_m2": 1.72, "asymmetry": 0.9, "Vzz_axis": "towards a neighbouring Cs", "isotope": "79Br", "quadrupole_coupling_size_MHz": 12.8, "highest_NQR_line_MHz": 7.23}, "Br2": {"Vzz_1e21_V_per_m2": -0.75, "asymmetry": 0.01, "Vzz_axis": "at 50° to its shortest bond (to Cs)", "isotope": "79Br", "quadrupole_coupling_size_MHz": 5.62, "highest_NQR_line_MHz": 2.81}, "Br3": {"Vzz_1e21_V_per_m2": -1.02, "asymmetry": 0.02, "Vzz_axis": "at 24° to its shortest bond (to Cs)", "isotope": "79Br", "quadrupole_coupling_size_MHz": 7.59, "highest_NQR_line_MHz": 3.79}}}, "ground_state": {"method": "r²SCAN+rVV10", "program": "dft", "energy_above_hull_meV_per_atom": 49, "magnetic_order": "none"}, "notes_on_the_results": {"notes": ["By Löwdin's projections, Br1's p orbital along the axis of Vzz holds 1.82 electrons, and the two across it 1.81 each on average; Br2's p orbital along the axis of Vzz holds 1.82 electrons, and the two across it 1.81 each on average; Br3's p orbital along the axis of Vzz holds 1.82 electrons, and the two across it 1.81 each on average. These counts move charge from anions to cations, so they compare only between sites with like neighbours, and to about 0.03 electron. In our tests an imbalance of under 0.2 electron followed the gradient poorly.", "At H, Vzz is under 0.005 in size, and is counted as zero.", "Where the asymmetry is near 1, Vzz's sign and axis say little."]}, "run_times": {"this_property": ["r²SCAN+rVV10 single point with electric field gradients (12 atoms, 80 k-points): 13 s on 16 vCPUs (Intel Xeon).", "r²SCAN+rVV10 single point (12 atoms, 80 k-points): 20 s on 16 vCPUs (Intel Xeon).", "Together these used 8.8 vCPU-minutes."]}}